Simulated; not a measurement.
{"formula": "V2O5", "space_group": "C2/c", "property": "a calculation that gave no result", "of": {"calculation": "a search for hops in a learned potential", "settings": {"ion": "O", "by": "interstitial"}}, "method": {"name": "a search for hops in a learned potential, for the crystal as relaxed in r²SCAN", "program": "UPET 0.3.1, and the DFT code"}, "notes": ["The remaining notes are on the crystal's structure and ground state.", "A real form can lie above another if it is made at high pressure or temperature. DFT can also misrank two forms, as r²SCAN puts rutile above anatase, and hcp Co above bcc.", "The gap in r²SCAN is typically 20 to 30% too narrow, by our tests."], "caution": "The crystal's structure or ground state is in some doubt; see the notes after the results.", "structure": {"cell": {"a": 11.847, "b": 4.647, "c": 5.344, "beta": 103.82}, "sites": [["V", "8f", 0.1413, 0.239, 0.2401], ["O", "4e", 0, 0.1146, 0.25], ["O", "8f", 0.1094, 0.4378, 0.9822], ["O", "8f", 0.2039, 0.0679, 0.6327]], "relaxed_in": "r²SCAN", "starting_structure": "a calculated one from the Materials Project"}, "ground_state": {"method": "r²SCAN", "program": "dft", "energy_above_hull_meV_per_atom": 49, "magnetic_order": "none"}, "notes_on_the_results": {"notes": ["No barrier is given for interstitial O, since the search in the learned potential failed to reach the saddle of a hop that may decide the barrier, and a second search, in PET-OMat, gave no sound path either. So DFT had no sound path to calculate. The search ran in the learned potential PET-MAD, in a supercell of 84 atoms that repeats every 9.9 Å, with the crystal's lattice held. The interstitial and its saddles were then relaxed again in a cell of 252 atoms (11.8 Å), whose energies are given. The potential has no notion of charge. The interstitial can rest in several forms. Form A is at (0.04, 0.05, 0.69), with 1 V at 1.83 Å and 1 O at 1.36 Å. Form B, which is 0.28 eV higher, is at (0.44, 0.22, 0.10), with 1 V at 1.85 Å and 1 O at 1.39 Å. Form C, which is 0.29 eV higher, is at (0.45, 0.58, 0.15), with 1 V at 1.82 Å and 1 O at 1.35 Å. Form D, which is 0.28 eV higher, is at (0.38, 0.39, 0.32), with 1 V at 1.79 Å and 1 O at 1.40 Å. Energies are counted from the interstitial's lowest form. The interstitial's lowest hops are one from form A to form C, of 1.00 Å, with its saddle at 0.51 eV; another from form A to form C, of 1.00 Å, at 0.52 eV; one from form A to form A, in which 2 atoms move together, by 1.00 and 1.00 Å, at 1.05 eV; one from form D to form D, in which 2 atoms move, but not in step, by 1.88 and 1.88 Å, at 1.17 eV; one from form D to form D, in which 2 atoms move, but not in step, by 2.96 and 1.08 Å, at 2.13 eV in the smaller cell. A saddle that is given only for the smaller cell couldn't be followed into the larger. Of 40 candidate hops, 5 were followed to a saddle. As the potential relaxes them, without DFT, the hops that it followed to a saddle cross the crystal in the ab plane at 2.13 eV, which is at best an upper limit. That figure doesn't count as a value. Halfway along, and roughly relaxed by the potential in the smaller cell, one hop whose saddle wasn't reached lies at 0.40 eV. The search broke down there, so that is no result. Its band had its highest image at 29.09 eV when given up, which is no result either. The search was then repeated with PET-OMat as the potential. As the potential relaxes them, without DFT, the hops that it followed to a saddle cross the crystal along c at 0.83 eV, which fails a check and may be far off. That figure doesn't count as a value. Halfway along, and roughly relaxed by the potential in the smaller cell, 2 hops whose saddles weren't reached lie at 0.24 eV and 0.26 eV. The search broke down there, so that is no result. Their bands had their highest images at 12.29 eV and 1.45 eV when given up, which is no result either. Every barrier, place, length and energy here, but the perfect crystal's, comes from structures that the learned potential relaxed and DFT didn't. Fixed settings of the search for hops, unless a run says otherwise: BFGS relaxes the defect's forms to 0.015 eV/Å or for 150 steps, whichever comes first. Each hop is first relaxed halfway along, in up to 5 of the roomiest ways past the atoms in between. Only hops that may bear on a barrier, and a few more, get a band, by one of those ways. Another way gets one only if its middle lies below that band's top, so a lower way can be missed. A band starts with 5 to 9 images between its ends, and has springs of 1 eV/Å² and the improved tangent. FIRE moves it to 0.3 eV/Å or for 25 steps, and then, with its top image climbing and looser limits for the others, to 0.04 eV/Å or for 80 steps. A band that passes a resting place is split there. A top image that hasn't settled is then moved on its own, by BFGS. A hop is given up if its ends relax to other places, if over 0.12 eV/Å is left on its top image, or if an atom jumps over 2.2 Å between images. In a larger cell BFGS relaxes each form and saddle to 0.01 eV/Å or for 110 steps, with a saddle kept from moving along its band. Any band still running 120 minutes into the search is stopped, and so is any relaxation at 180 minutes. Within one search, any second potential only recalculates the energies, with no atom moved, and its figures aren't given here.", "The remaining notes are on the crystal's structure and ground state.", "The crystal lies 49 meV per atom above another structure of this formula, one from our own calculations in space group P4/n.", "Another structure of this formula, a measured one (COD 2020756) in space group Pmmn, lies 37 meV per atom below the crystal."]}, "run_times": {"this_calculation": ["The learned potential PET-MAD, relaxations and nudged elastic bands for an interstitial's hops, then single points of the smaller cell in PET-OMat (85 atoms, at least 5 paths, minima and saddles relaxed again with 253 atoms): 1.9 h on 16 vCPUs (AMD EPYC).", "The learned potential PET-OMat, relaxations and nudged elastic bands for an interstitial's hops, then single points of the smaller cell in PET-MAD (85 atoms, at least 7 paths, minima and saddles relaxed again with 253 atoms): 58 min on 16 vCPUs (AMD EPYC).", "Together these used 46 vCPU-hours."]}}